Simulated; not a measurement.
{"formula": "Ba2DySbO6", "space_group": "Fm-3m", "property": "Seebeck coefficient against doping and temperature", "of": {"carriers": "holes"}, "method": {"name": "Boltzmann equation at a constant relaxation time, on HSE06's bands without spin–orbit coupling, as our own script fitted them to its levels and r²SCAN's", "program": "Our DFT code and BoltzTraP2 26.3.1", "known_error": "In our only tests with gaps over 1 eV in r²SCAN, on three oxides and TiCoSb, whose gaps reach 2.2 eV, it fell short of all 14 measured coefficients, typically by a third. Those tests were with spin–orbit coupling."}, "notes": ["BoltzTraP2 interpolated the bands from 69 k-points that symmetry leaves distinct, and misses further points near the edges by about 1 meV.", "Each mass is that of one parabolic band with as many holes and the same conductivity or Seebeck coefficient.", "While one sign of carrier conducts, the coefficient depends on how the relaxation time changes with energy, and not on its length. The second set of values has scattering in proportion to the density of states, which in doped crystals missed measurements by more, nearly always falling short, and sometimes had the wrong sign.", "Doping only moves the Fermi level in the static crystal's bands, which is crude at 10²¹ per cm³. Phonon drag and polarons are left out, and whether the crystal can be so doped or so heated isn't calculated.", "The remaining notes are on the crystal's structure and ground state.", "Dy is calculated as trivalent, with its 4f electrons held in the core, so their moment and levels are left out. Its PAW file is pslibrary's, regenerated with an added f projector that was set by agreement with VASP.", "The gap in r²SCAN is usually too narrow, but the 4f levels that are left out, above all Pr's and Tb's, can really lie inside a wide gap, and make the real one narrower still.", "The ground state's values with spin–orbit coupling are our DFT code's without it, plus the changes that VASP finds in r²SCAN, since our DFT code can't add it with our PAW files that hold 4f electrons in the core."], "caution": "Some of these results are doubtful; see the notes after them.", "structure": {"cell": {"a": 8.434}, "sites": [["Ba", "8c", 0.25, 0.25, 0.25], ["Dy", "4a", 0, 0, 0], ["Sb", "4b", 0.5, 0.5, 0.5], ["O", "24e", 0.2639, 0, 0]], "relaxed_in": "r²SCAN", "starting_structure": "a measured one from the Crystallography Open Database"}, "values": {"net_doping_per_cm3": [1e+18, 1e+19, 1e+20, 1e+21], "seebeck_coefficient_microvolt_per_K": {"300 K": [745, 547, 350, 162], "600 K": [813, 615, 417, 220], "900 K": [846, 648, 450, 251]}, "seebeck_coefficient_with_scattering_by_density_of_states_microvolt_per_K": {"300 K": [696, 498, 304, 140], "600 K": [790, 592, 394, 202], "900 K": [826, 628, 430, 233]}, "conductivity_over_relaxation_time_1e18_per_ohm_m_s": {"300 K": [0.013, 0.13, 1.3, 13], "600 K": [0.013, 0.13, 1.3, 12], "900 K": [0.011, 0.11, 1.1, 11]}, "fermi_level_below_the_valence_band_top_eV": {"300 K": [-0.16, -0.1, -0.04, 0.04], "600 K": [-0.37, -0.25, -0.13, 0.0], "900 K": [-0.6, -0.42, -0.24, -0.05]}, "conductivity_mass_in_electron_masses": {"300 K": [2.1, 2.1, 2.1, 2.2], "600 K": [2.2, 2.2, 2.3, 2.3], "900 K": [2.5, 2.5, 2.5, 2.5]}, "seebeck_mass_in_electron_masses": {"300 K": [7.0, 7.0, 7.0, 6.9], "600 K": [6.0, 6.0, 5.9, 5.7], "900 K": [5.1, 5.1, 5.1, 4.9]}, "highest_power_factor_over_relaxation_time_1e10_W_per_m_K2_s": {"300 K": 34, "600 K": 59, "900 K": 70}, "doping_at_that_power_factor_per_cm3": {"300 K": 1e+21, "600 K": 1e+21, "900 K": 1e+21}, "seebeck_coefficient_at_that_power_factor_microvolt_per_K": {"300 K": 162, "600 K": 220, "900 K": 251}, "gap_of_these_bands_eV": 5.64}, "ground_state": {"method": "r²SCAN", "program": "our DFT code", "energy_above_hull_meV_per_atom": 0, "magnetic_order_without_4f_moments": "none"}, "notes_on_the_results": {"notes": ["The bands are r²SCAN's, corrected by a fit to HSE06's own levels at 56 k-points. Near the edges the fit misses a point that is left out of it by about 1 meV, on average.", "The bands have a gap of 5.64 eV, against a gap of 4.67 eV in r²SCAN. The 4f electrons of Dy are held in the core. That leaves out their moments, which would scatter the carriers, and their levels, which may lie in the gap and trap them.", "Within 0.3 eV of their top, the valence bands have maxima at Γ (one valley, shared by 3 bands).", "These bands leave out spin–orbit coupling, which our DFT code can't give with the PAW files that we made to hold 4f in the core. It would change the coefficient wherever it splits or moves a band's edge, and may well split the holes', which several bands share. In VASP's r²SCAN, the bands have a gap of 4.65 eV with it, and a gap of 4.65 eV without.", "The highest power factor is sought among the dopings of 10¹⁷ to 10²¹ per cm³ that give the coefficient the carriers' own sign, and leave the Fermi level within 0.5 eV of the gap. At 300, 600 and 900 K it is still rising at one of those limits."]}, "run_times": {"this_property": ["Our DFT code, r²SCAN single point with band energies, 4 runs (10 atoms, 4×4×4 k-mesh): from 4 s (bands at 10 k-points) to 8 s (bands at 63 k-points) on 4 vCPUs, summing to 22 s.", "Gaussian-process model of a hybrid's correction to the bands, 3 runs: 1 to 2 s each on 4 vCPUs (AMD EPYC), summing to 4 s.", "Our DFT code, HSE06 single point with band energies, 2 runs (10 atoms, 4×4×4 k-mesh, light settings): 93 s (bands at 28 k-points) and 94 s (bands at 20 k-points) on 16 vCPUs.", "BoltzTraP2, band interpolation and Boltzmann transport (10 atoms, 12 bands, 69 irreducible k-points): 5 s on 4 vCPUs (AMD EPYC).", "BoltzTraP2, band interpolation and search for valleys (10 atoms, 12 bands, 69 irreducible k-points): 2 s on 4 vCPUs (AMD EPYC).", "Together these used 52 vCPU-minutes."]}}